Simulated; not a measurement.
{"formula": "InAs", "crystal": "InAs", "space_group": "F-43m", "property": "how much a point defect lowers the lattice thermal conductivity", "of": {"defect": "H on As's site", "site": "4c (0.25, 0.25, 0.25)", "charge": 2, "unpaired_electrons": 0, "guest's_distance_from_that_site_in_r²SCAN_Å": 1.03, "masses_amu": {"H": 1.0, "As": 74.9}, "1e20_per_cm3_as_percent_of_the_atoms": 0.29}, "series": ["Defects on As's site in InAs, at a charge of +2, as scatterers of heat", "H on As's site in InAs, at each charge, as a scatterer of heat", "H on As's site in different crystals, at a charge of +2, as a scatterer of heat"], "method": {"programs": "VASP 6.6.1 for the forces, phono3py 4.13 for three-phonon scattering and the Boltzmann equation, FourPhonon 1.3 for four-phonon scattering, and our own scripts for the sum over the three lowest branches, isotope scattering (by Tamura's formula), relaxations, force constants and T-matrix", "steps": ["The defect's spin and starting structure were taken from a separate search of ours in VASP, among several structures. By that search's energies in r²SCAN+rVV10, set against HSE06's band edges, this is its stable charge for Fermi levels from 0 to 0.33 eV above the valence-band top, in a gap of 0.43 eV.", "It was relaxed in r²SCAN in supercells of 64 and 216 sites, and from r²SCAN's structure in HSE06 and in PBEsol in 64, each at that method's own lattice constants, in a uniform background charge. Since one k-point can distort a defect in the small supercell, r²SCAN relaxed it there with 4 symmetric ones, and the force that one alone then leaves was taken out of the other two methods' relaxations. Its distances and stretching constants are given for the large supercell in r²SCAN, and for the small one in the other two.", "In each of those, force constants were calculated for the guest and its first neighbours, and for any far-moved or spin-bearing atoms and their neighbours, by moves of ±0.02 Å, with symmetry used for equivalent atoms. In r²SCAN's small supercell that was done for the nearest 19 atoms, out to about the second neighbours, and every method takes the outer ones' part from there. HSE06 and PBEsol take the change from the small supercell to the large one from r²SCAN. Further out, to about 12 Å, the change in the force constants comes from the defect's strain and the pure crystal's third-order constants.", "Each phonon's rate of scattering is the T-matrix's, which holds to all orders for one defect in an endless crystal (after Mingo and others, 2010). It's averaged over the defect's orientations, multiplied by the concentration, and added to the phonon's other rates. A rate that is given for a frequency is a weighted mean over the phonons within about 12% of it, each scaled to it as the fourth power (or within about 20% and as the square, for the pure crystal's). So near a sharp resonance it can be far from the rate at that very frequency. Mass and bonds interfere, so their separate parts don't add up to the whole. A resonance here is a frequency at which one scattering channel's phase shift rises through an odd multiple of π/2, where that channel scatters as strongly as it can. It may be sharp or very broad, and is counted only if the shift goes on by at least 0.1π before it falls back. The shifts are found with the crystal's spectrum smoothed over about 0.2% of its highest frequency, so a resonance that needs a sharper feature of that spectrum, such as a flat band's edge, isn't counted. In 200 tests on coarser grids of frequencies and wavevectors, 96% gave the same result within 3%. In the others the lowest resonance moved by up to 60%, or was found on only one grid.", "The pure crystal was relaxed in each method, at 0 K and with no thermal expansion. HSE06's was relaxed in r²SCAN with the hybrid's change in the forces and stress added, as found in a supercell of 64 atoms.", "Its harmonic force constants come from moving each atom by ±0.02 Å, in r²SCAN in a supercell of 216 atoms. HSE06's and PBEsol's are those, plus the method's own difference from r²SCAN in 64 atoms. Each supercell has one k-point, away from Γ, and a cutoff of 420 eV. The host's In has its d shell in the PAW core. The dipoles' long-range part has VASP's Born charges in PBEsol, and the electronic permittivity in HSE06 from our DFT code. It's multiplied by 1.01 in HSE06 and 0.86 in PBEsol, as fitted to their distant force constants.", "Its third- and fourth-order constants were fitted to the forces in small, randomly shaken supercells, in r²SCAN and in PBEsol. HSE06 has no fit of its own. It takes r²SCAN's, with the third order multiplied by 1.03, the ratio of the two methods' cubic forces in one shaken supercell.", "The conductivity is the lattice's alone, with three-phonon, four-phonon and natural isotope scattering, and is a mean over directions unless one is named. Relaxation times were summed over a mesh of 29,791 wavevectors, except in the three lowest branches, which our own script summed over 6,000 distinct ones that crowd towards Γ. There the three- and four-phonon rates are interpolated, with the three-phonon ones near Γ calculated on meshes two and four times as fine. For longer waves than were calculated, both are taken to fall as the square of the frequency. What the full solution of the Boltzmann equation adds to the relaxation times' result was taken from a mesh of 9,261 wavevectors, and the tunnelling between branches was added."], "known_error": "This method missed our pass mark against measurements at 300 K. For 11 impurities that give few free carriers, r²SCAN's added thermal resistivity is typically off by a factor of 1.6, either way, where the mark was 1.5. The worst three are off by 2.5 to 3, and the conductivity itself typically by 22%. Of 21 pairs of their samples that differ clearly, 15 are in the right order. A twelfth impurity gave no result. It's much worse for dopants that give free carriers. For five in Si, 3C-SiC and GaN, the measured added resistivity is typically four times r²SCAN's, and can be far more, probably because the carriers' own scattering is left out. So these values aren't those of a crystal with that many free carriers. The change in the force constants is cut off beyond the nearest atoms, in every method alike. Against r²SCAN's own forces for a frozen sound wave, on ten dopants, that put the bonds' part of the scattering off by about 10% in the middle of the acoustic band, and by a typical factor of 1.5 (2.7 at worst) at the lowest frequencies tested, either way. Against published calculations of 12 defects, r²SCAN's added resistivity is within 40% for nine. For three shallow dopants it's about two to four times smaller than theirs, which we haven't explained."}, "results": {"r²SCAN": {"mean_conductivity_at_300_K_without_free_carriers_W_per_m_K": {"pure": 25.3, "1e17 per cm³": 25.1, "1e18 per cm³": 23.9, "1e19 per cm³": 18.1, "1e20 per cm³": 9.46, "1e21 per cm³": 3.97}, "defects_per_cm3_that_lower_it_by": {"a tenth": 2e+18, "half": 4e+19}, "with_1e20_defects_per_cm3": {"fall_at_300_K_percent": 63, "added_thermal_resistivity_at_300_K_m_K_per_kW": 66, "conductivity_at_300_K_with_part_of_the_scattering_W_per_m_K": {"the change of mass alone": 22.0, "the change of the bonds alone": 9.06}, "other_conductivities_W_per_m_K": {"at 200 K": {"pure": 42.9, "with_defects": 12.8}, "at 400 K": {"pure": 17.5, "with_defects": 7.57}, "at 600 K": {"pure": 10.3, "with_defects": 5.45}, "with boundaries that limit free paths to 20 nm, at 300 K": {"pure": 3.37, "with_defects": 2.23}, "with boundaries that limit free paths to 100 nm, at 300 K": {"pure": 7.73, "with_defects": 3.59}, "with boundaries that limit free paths to 1000 nm, at 300 K": {"pure": 16.4, "with_defects": 5.45}}, "below_which_half_of_the_heat_is_carried_by_relaxation_times_at_300_K": {"frequency_THz": {"pure": 1.1}, "free_path_nm": {"pure": 420}}, "mean_scattering_rates_of_phonons_at_300_K_per_ns": {"0.5 THz": {"by_the_defects": 0.8, "by_their_mass_alone": 0.025, "by_their_bonds_alone": 0.82, "in_the_pure_crystal": 2.8}, "1 THz": {"by_the_defects": 35, "by_their_mass_alone": 0.5, "by_their_bonds_alone": 51, "in_the_pure_crystal": 5.0}, "1.5 THz": {"by_the_defects": 80, "by_their_mass_alone": 5.1, "by_their_bonds_alone": 79, "in_the_pure_crystal": 29}, "2 THz": {"by_the_defects": 78, "by_their_mass_alone": 12, "by_their_bonds_alone": 86, "in_the_pure_crystal": 100}}}, "lowest_resonance": {"frequency_THz": 1.3}, "the_guest's_neighbours": [{"to": "2 In", "distance_Å": 2.09, "stretching_constant_eV_per_Å2": 0.4}, {"to": "2 In", "distance_Å": 3.9, "stretching_constant_eV_per_Å2": -0.1}], "As's_neighbours_in_the_pure_crystal": [{"to": "4 In", "distance_Å": 2.65, "stretching_constant_eV_per_Å2": 5.2}], "principal_stiffnesses_against_moving_that_atom_alone_eV_per_Å2": {"H": [1.2, 1.5, 2.2], "As in the pure crystal": [9.4, 9.4, 9.4]}}, "HSE06": {"mean_conductivity_at_300_K_without_free_carriers_W_per_m_K": {"pure": 28.4, "1e17 per cm³": 28.2, "1e18 per cm³": 26.9, "1e19 per cm³": 20.3, "1e20 per cm³": 10.5, "1e21 per cm³": 4.42}, "defects_per_cm3_that_lower_it_by": {"a tenth": 2e+18, "half": 3.9e+19}, "with_1e20_defects_per_cm3": {"fall_at_300_K_percent": 63, "added_thermal_resistivity_at_300_K_m_K_per_kW": 60, "conductivity_at_300_K_with_part_of_the_scattering_W_per_m_K": {"the change of mass alone": 24.8, "the change of the bonds alone": 10.2}, "other_conductivities_W_per_m_K": {"at 200 K": {"pure": 47.7, "with_defects": 14.2}, "at 400 K": {"pure": 19.9, "with_defects": 8.47}, "at 600 K": {"pure": 11.9, "with_defects": 6.12}, "with boundaries that limit free paths to 20 nm, at 300 K": {"pure": 3.5, "with_defects": 2.31}, "with boundaries that limit free paths to 100 nm, at 300 K": {"pure": 8.21, "with_defects": 3.79}, "with boundaries that limit free paths to 1000 nm, at 300 K": {"pure": 18.0, "with_defects": 5.92}}, "below_which_half_of_the_heat_is_carried_by_relaxation_times_at_300_K": {"frequency_THz": {"pure": 1.1}, "free_path_nm": {"pure": 470}}, "mean_scattering_rates_of_phonons_at_300_K_per_ns": {"0.5 THz": {"by_the_defects": 0.63, "by_their_mass_alone": 0.022, "by_their_bonds_alone": 0.64, "in_the_pure_crystal": 2.5}, "1 THz": {"by_the_defects": 25, "by_their_mass_alone": 0.41, "by_their_bonds_alone": 33, "in_the_pure_crystal": 4.1}, "1.5 THz": {"by_the_defects": 84, "by_their_mass_alone": 3.8, "by_their_bonds_alone": 84, "in_the_pure_crystal": 23}, "2 THz": {"by_the_defects": 83, "by_their_mass_alone": 14, "by_their_bonds_alone": 90, "in_the_pure_crystal": 88}}}, "lowest_resonance": {"frequency_THz": 1.2}, "the_guest's_neighbours": [{"to": "2 In", "distance_Å": 2.08, "stretching_constant_eV_per_Å2": 0.1}, {"to": "2 In", "distance_Å": 3.92, "stretching_constant_eV_per_Å2": -0.2}], "As's_neighbours_in_the_pure_crystal": [{"to": "4 In", "distance_Å": 2.65, "stretching_constant_eV_per_Å2": 5.3}], "principal_stiffnesses_against_moving_that_atom_alone_eV_per_Å2": {"H": [1.3, 1.6, 1.9], "As in the pure crystal": [9.8, 9.8, 9.8]}}, "PBEsol": {"mean_conductivity_at_300_K_without_free_carriers_W_per_m_K": {"pure": 21.6, "1e17 per cm³": 21.4, "1e18 per cm³": 20.4, "1e19 per cm³": 15.6, "1e20 per cm³": 8.21, "1e21 per cm³": 3.39}, "defects_per_cm3_that_lower_it_by": {"a tenth": 2.1e+18, "half": 4.3e+19}, "with_1e20_defects_per_cm3": {"fall_at_300_K_percent": 62, "added_thermal_resistivity_at_300_K_m_K_per_kW": 75, "conductivity_at_300_K_with_part_of_the_scattering_W_per_m_K": {"the change of mass alone": 18.8, "the change of the bonds alone": 7.94}, "other_conductivities_W_per_m_K": {"at 200 K": {"pure": 37.1, "with_defects": 11.2}, "at 400 K": {"pure": 14.6, "with_defects": 6.52}, "at 600 K": {"pure": 8.51, "with_defects": 4.64}, "with boundaries that limit free paths to 20 nm, at 300 K": {"pure": 3.21, "with_defects": 2.12}, "with boundaries that limit free paths to 100 nm, at 300 K": {"pure": 7.06, "with_defects": 3.31}, "with boundaries that limit free paths to 1000 nm, at 300 K": {"pure": 14.2, "with_defects": 4.85}}, "below_which_half_of_the_heat_is_carried_by_relaxation_times_at_300_K": {"frequency_THz": {"pure": 1.0}, "free_path_nm": {"pure": 360}}, "mean_scattering_rates_of_phonons_at_300_K_per_ns": {"0.5 THz": {"by_the_defects": 1.2, "by_their_mass_alone": 0.03, "by_their_bonds_alone": 1.3, "in_the_pure_crystal": 3.2}, "1 THz": {"by_the_defects": 63, "by_their_mass_alone": 0.66, "by_their_bonds_alone": 95, "in_the_pure_crystal": 7.5}, "1.5 THz": {"by_the_defects": 81, "by_their_mass_alone": 8.9, "by_their_bonds_alone": 80, "in_the_pure_crystal": 40}, "2 THz": {"by_the_defects": 74, "by_their_mass_alone": 13, "by_their_bonds_alone": 85, "in_the_pure_crystal": 110}}}, "lowest_resonance": {"frequency_THz": 1.2}, "the_guest's_neighbours": [{"to": "2 In", "distance_Å": 2.07, "stretching_constant_eV_per_Å2": 0.7}, {"to": "2 In", "distance_Å": 3.9, "stretching_constant_eV_per_Å2": -0.2}], "As's_neighbours_in_the_pure_crystal": [{"to": "4 In", "distance_Å": 2.65, "stretching_constant_eV_per_Å2": 5.2}], "principal_stiffnesses_against_moving_that_atom_alone_eV_per_Å2": {"H": [1.0, 1.4, 2.6], "As in the pure crystal": [9.1, 9.1, 9.1]}}}, "agreement": "At 300 K, 1e20 of these defects per cm³ lower the mean conductivity by 63% in r²SCAN, 63% in HSE06 and 62% in PBEsol. So the methods roughly agree on the added resistivity, whose largest value is 1.26 times the smallest. Beside that of the As that it replaces, the guest's mean stiffness is 83% lower in r²SCAN, 84% lower in HSE06 and 82% lower in PBEsol. In every method the change of the bonds alone scatters more than that of mass. The lowest resonance is at 1.3 THz in r²SCAN, 1.2 THz in HSE06 and 1.2 THz in PBEsol.", "structure": {"host": {"cell_in_Å": {"r²SCAN": {"a": 6.131}, "HSE06": {"a": 6.109}, "PBEsol": {"a": 6.123}}, "sites_in_r²SCAN": [["In", "4a", 0.0, 0.0, 0.0], ["As", "4c", 0.25, 0.25, 0.25]], "starting_structure": "a measured one from the Crystallography Open Database"}, "the_guest's_place_in_r²SCAN_as_fractions_of_the_cell": [0.25, 0.417, 0.25], "nearby_atoms_in_r²SCAN_in_Å_from_the_guest_with_x_along_a_and_y_in_the_plane_of_a_and_b": [["H", 0.0, 0.0, 0.0], ["In", 1.41, 0.63, -1.41], ["In", -1.41, 0.63, 1.41], ["As", 3.07, 2.06, 0.05], ["As", -0.05, 2.06, -3.07], ["As", -3.07, 2.06, -0.05], ["As", 0.05, 2.06, 3.07], ["In", -1.86, -2.88, -1.85], ["In", 1.85, -2.88, 1.86], ["In", -1.56, 3.64, -1.56], ["In", 1.56, 3.64, 1.56], ["As", 2.93, -0.99, -2.93], ["As", -2.93, -0.99, 2.93], ["As", -3.1, -0.98, -3.1], ["As", 3.1, -0.98, 3.1]]}, "notes": {"on all the methods": ["These values are for this defect alone, spread at random, with no clusters or precipitates. The higher concentrations may be far more than the crystal can dissolve.", "A charged defect comes with free carriers or with other defects that balance its charge, and their own scattering is left out, as is any heat that carriers conduct. For a shallow dopant, the free carriers can scatter more than the dopant does.", "The charge's pull on the ions is included only within the supercell. In 16 tests in r²SCAN, carrying it on to 11 Å by Coulomb's law typically raised the added resistivity by about 10% (from −4 to +21%), so it's probably a little low here, unless other charges screen that pull. The rates at the lowest frequencies typically rose by half, and at most nearly threefold, while some others fell. In 56 more tests it moved the lowest resonance by over 10% in about a tenth, and at most by a factor of two.", "In r²SCAN the guest has moved 1.0 Å off the site of the As that it replaces, so it isn't a plain substitution, and is more like an interstitial beside a vacancy.", "Spin–orbit coupling is left out.", "In r²SCAN, the added resistivity at 1e20 per cm³ changes by 2.3% without the finest mesh of wavevectors, by relaxation times, and by 0.69% if the second neighbours' own force constants come from the strain alone.", "The pure crystal's band gap closes, or nearly so, at Γ in r²SCAN and PBEsol. The supercells' k-points avoid Γ, and have a gap.", "The pure crystal's own force constants and scattering rates were calculated once beforehand, in 125 core-hours, which the runs below leave out.", "VASP prints its BRMIX warning once in a charged cell's first, rough run, since that starts from neutral atoms' density. That one is harmless."], "on HSE06": ["Left free, it lost some of the symmetry of r²SCAN's structure in the small supercell, but gained under 1 meV by that. The single k-point lacks that symmetry too and is the likely cause, so it was relaxed again with the symmetry held, and that is the structure used."]}, "run_times": ["r²SCAN relaxation in VASP, 3 runs (64 to 216 atoms): 758 to 1,695 s each on 32 vCPUs (AMD EPYC).", "r²SCAN relaxation in VASP (64 atoms): 83 s on 16 vCPUs (AMD EPYC).", "r²SCAN force constants in VASP (64 atoms): 1,428 s on 16 vCPUs (AMD EPYC).", "the change in the force constants, and the supercell's stability, 4 runs: 1 to 2 s each on 4 vCPUs (AMD EPYC, Intel Xeon).", "r²SCAN force constants in VASP, 5 runs (216 atoms): 1,387 to 1,815 s each on 32 vCPUs (AMD EPYC).", "the change in the force constants, matched between the supercells, 3 runs: 1 s each on 4 vCPUs (Intel Xeon).", "the T-matrix, and the Boltzmann equation in phono3py, 3 runs: 300 to 339 s each on 16 vCPUs (Intel Xeon).", "the scattering's phase shifts, for any resonances, 3 runs: 79 to 112 s each on 16 vCPUs (AMD EPYC, Intel Xeon).", "HSE06 relaxation in VASP, 2 runs (64 atoms): 668 to 672 s each on 16 vCPUs (Intel Xeon).", "HSE06 force constants in VASP, 2 runs (64 atoms): 1,266 to 3,635 s each on 16 vCPUs (AMD EPYC).", "PBEsol relaxation in VASP (64 atoms): 133 s on 16 vCPUs (AMD EPYC).", "PBEsol force constants in VASP (64 atoms): 598 s on 16 vCPUs (AMD EPYC)."]}